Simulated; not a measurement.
{"formula": "Zr5Si4", "space_group": "P4_12_12", "property": "Bader charges", "method": {"name": "r²SCAN, with Bader's analysis of the density", "program": "our DFT code", "known_error": "In our tests on over 100 crystals, our DFT code's and VASP's mean charges of an element differed by 0.01 e in the median, and by about 0.3 e at most, in perchlorates, where our DFT code's match a calculation with all the electrons."}, "notes": ["Sites are numbered by element in the order of the structure's list, and are given only where an element's atoms differ by 0.05 e or more.", "A Bader charge is not an oxidation state: in a salt it's usually smaller, and in an alloy it also counts how the atoms share the space.", "Our own script averages the atoms' charges, and gives any maximum of the density on a bond between two like atoms of a non-metal or metalloid to those atoms.", "Electrons between the atoms, as in an electride, count as an atom's unless the density has a maximum there."], "values": {"mean_charges_e": {"Zr": 1.31, "Si": -1.63}, "charges_of_unlike_sites_e": {"Zr1": 1.16, "Zr2": 1.4, "Zr3": 1.29}, "mean_basin_volumes_Å3": {"Zr": 15.3, "Si": 22.5}}, "structure": {"cell": {"a": 7.141, "c": 13.06}, "sites": [["Zr", "4a", 0.1758, 0.1758, 0], ["Zr", "8b", 0.001, 0.6487, 0.7141], ["Zr", "8b", 0.0012, 0.8549, 0.1233], ["Si", "8b", 0.0519, 0.3, 0.8117], ["Si", "8b", 0.1477, 0.795, 0.9278]], "relaxed_in": "r²SCAN", "starting_structure": "a calculated one from the Materials Project"}, "ground_state": {"method": "r²SCAN", "program": "our DFT code", "energy_above_hull_meV_per_atom": 0, "magnetic_order": "none"}, "run_times": {"this_property": ["Our DFT code, r²SCAN single point with Bader charges (36 atoms, 128 k-points): 38 s on 16 vCPUs (AMD EPYC)."]}}